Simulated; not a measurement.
{"formula": "Ca3Al3NbSi2O14", "space_group": "P321", "property": "point defect", "of": {"defect": "Ca vacancy"}, "method": {"name": "r²SCAN supercell at one k-point, searched from several starting structures in PBEsol, corrected for its size, and set against HSE06's band edges", "program": "VASP 6.6.1, with our DFT code for the band edges and the permittivity, and pydefect 0.10.1 for the correction"}, "notes": ["Charges from +4 to −2 were calculated, in a supercell of 69 atoms whose images lie 9.4 Å apart. There, at one mean-value k-point, away from Γ, VASP relaxed 46 defect structures with PBEsol, and then, with r²SCAN, the best at each charge that the defect held. A relaxation stops, often at its first step in the second functional, once it is predicted to gain under 4 meV more in the first or 8 meV in the second, and that gain is counted. One that runs out of steps may have up to 50 meV left. The size correction (after Kumagai and Oba) uses a static permittivity of 14.0 to 17.0 by axis.", "Only the nearest neighbours are listed, so longer bonds may be left out.", "The remaining notes are on the crystal's structure and ground state.", "In a wide-gap oxide of Ti, V, Nb, Ta, Mo or W, the gap in r²SCAN is typically 0 to 15% below the measured edge of absorption, by our tests."], "caution": "Some of these results are doubtful; see the notes after them.", "structure": {"cell": {"a": 8.011, "c": 4.911}, "sites": [["Ca", "3e", 0.4232, 0, 0], ["Al", "3f", 0.7435, 0, 0.5], ["Nb", "1a", 0, 0, 0], ["Si", "2d", "1/3", "2/3", 0.4558], ["O", "2d", "1/3", "2/3", 0.7812], ["O", "6g", 0.0905, 0.2269, 0.7579], ["O", "6g", 0.155, 0.6835, 0.3197]], "relaxed_in": "r²SCAN", "starting_structure": "a calculated one from the Materials Cloud three-dimensional crystals database, as copied in the data set Massive Atomic Diversity"}, "values": {"stable_charges": null, "transition_levels": null, "formation_energy_with_fermi_level_at_valence_band_top_eV": null, "formation_energy_with_fermi_level_in_mid_gap_eV": null}, "ground_state": {"method": "r²SCAN", "program": "our DFT code", "energy_above_hull_meV_per_atom": 17, "magnetic_order": "none"}, "notes_on_the_results": {"notes": ["The band edges are HSE06's, by our DFT code, 5.6 eV apart. Aligned by the mean electrostatic potential, HSE06's valence-band top lies 0.77 eV below r²SCAN's, and its conduction-band bottom 0.39 eV above r²SCAN's, whose gap is 4.43 eV with the supercell's settings. Unless it is said below, a deep level stays put while those edges move, so its depth changes by that edge's shift.", "The defect's levels aren't settled, since at a charge of +2 the whole cell rearranged. Started from the same rearrangement, the perfect supercell gains nothing that matters in PBEsol, so the rearrangement is the defect's own, and reaches too far for this cell.", "The study goes on without counting those runs of the defect, so none of the numbers below is settled. As the Fermi level rises through the gap, the defect's charge goes from +1 to −1, then −2. (+1/−1) isn't settled: it comes out 1.13 eV above the valence-band top and 4.46 eV below the conduction-band bottom, but would move towards the trapped hole's level by as much as that one is too deep, divided by its change of charge. The crossing (+1/−2) doesn't depend on that, and lies 1.40 eV above the valence-band top. (−1/−2) lies 1.95 eV above the valence-band top and 3.64 eV below the conduction-band bottom: its hole traps itself on a single O (one with 1 Al, 1 Ca and 1 Nb neighbours). That comes from the closed shell's own orbital, counted from the band edge, which avoids the self-interaction that spreads such a carrier. This level moves with that edge, so HSE06's shift is no part of its depth.", "At a charge of −2, its 8 nearest O (at first 2.36 to 2.84 Å away) move by 0.1 to 0.3 Å outwards. At a charge of +1, with one unpaired electron and 89% of the atoms' spin on two O, one O atom nearby moves 1.0 Å, and then has 1 O at 1.35 Å, while 3 other O atoms move 0.6 to 0.7 Å. At a charge of −1 the defect has the trapped hole. 75% of its orbital is on one O, with 12% on another O nearby. The first O's bond to Al, of 1.75 Å, lengthens by 0.07 Å, its bond to Nb, of 2.05 Å, lengthens by 0.24 Å, and its bond to Ca, of 2.32 Å, lengthens by 0.13 Å.", "Formation energy, not settled: 2.16 eV with the Fermi level in mid-gap (3.54 eV at the valence-band top and −3.43 eV at the conduction-band bottom), under the conditions of growth that favour the defect most, with a chemical potential, counted from the element at 0 K, of −5.95 eV for Ca, in equilibrium with O₂ gas at 1000 K and 1 bar, solid Ca₂Nb₂O₇ from the Materials Project and solid CaNb₂O₆ from the Materials Project. Under the conditions that favour it least, it costs 2.82 eV more. Where the energy is below zero, the defect would form until it had moved the Fermi level. These energies put the crystal 17 meV per atom above its competing phases of other formulas, which is within the functional's error, so it is taken as level with them, which narrows the chemical potentials' range or fixes them.", "At a charge of −1 the defect can capture an electron from the conduction-band bottom, which frees 3.64 eV. Its luminescence isn't settled, since its levels aren't, so these numbers are only for information. The atoms then move, by 3.3 amu^½ Å in mass-weighted distance, and give 1.56 eV to phonons, so the emission peaks at 2.08 eV. Of that relaxation, 0.50 eV is the correction for the cell's size, mostly for the ions' polarisation beyond it. The motion and its forces are only those within the cell. By the forces that set off that motion, the phonons' mean energy is 58 meV, and so the Huang–Rhys factor is 27. That makes the band 0.71 eV wide at half its height in the cold, and 0.79 eV at 300 K. The two states' parabolas cross 0.70 eV up, which is the classical barrier to capture without light. Any error in HSE06's gap passes into these energies.", "At a charge of +4 and +2 at least one starting structure didn't settle, or rearranged the whole cell, and is left out. At a charge of 0 or above, the vacancy's holes can bond the anions around it in many ways. So further starting structures brought those anions together, or moved one towards the empty site. The most promising new structures, if any, were also relaxed in r²SCAN, and count where it finds them clearly lower. A still lower one isn't ruled out.", "These further numbers aren't settled. A state at a charge of +3 isn't counted, since this method can't put a further, loosely held hole on the same footing as the trapped first one. A state at a charge of +2 isn't counted, since the whole cell rearranged. If they are counted, then by r²SCAN's own states, at +4, +3, +2, +1, 0, −1 and −2, without the trapped one, (+3/+2) lies 0.45 eV above the valence-band top, and (+2/+1) lies 1.30 eV above the valence-band top."], "on_the_method": {"known_error": "This sort of defect wasn't checked systematically, but donors' levels deeper than 0.1 eV were 0.4 eV from measured ones on average, and anion vacancies' 0.6 eV; formation energies were 0.5 eV off for Schottky and Frenkel pairs, nearly all in halides, and a like calculation of neutral oxygen vacancies was 0.8 eV off."}}, "run_times": {"this_property": ["Our DFT code, r²SCAN single point (23 atoms, 36 k-points): 12 s on 4 vCPUs (AMD EPYC).", "Our DFT code, HSE06 single point with band energies (23 atoms, 36 k-points, bands at 5 k-points): 79 s on 16 vCPUs (AMD EPYC).", "Our DFT code, r²SCAN single point with band energies (23 atoms, 72 k-points, bands at 4 k-points): 16 s on 4 vCPUs (AMD EPYC).", "Our DFT code, r²SCAN DFPT Γ-point phonons, permittivity and Born charges with their ground state (23 atoms, 36 k-points, further k-points of its own for the field's response): 42 s on 16 vCPUs (AMD EPYC).", "pydefect, finite-size charge corrections, 49 runs: 2 to 4 s each on 4 vCPUs, summing to 1.9 min.", "Its runs, timed or not, include those on the perfect crystal, and any on an element, but not those behind its hull of competing phases."]}}